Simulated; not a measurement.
{"formula": "YPdGa", "space_group": "P-6m2", "property": "Bader charges", "method": {"name": "r²SCAN, with Bader's analysis of the density", "program": "our DFT code", "known_error": "In our tests on over 100 crystals, our DFT code's and VASP's mean charges of an element differed by 0.01 e in the median, and by about 0.3 e at most, in perchlorates, where our DFT code's match a calculation with all the electrons."}, "notes": ["A Bader charge is not an oxidation state: in a salt it's usually smaller, and in an alloy it also counts how the atoms share the space.", "Our own script averages the atoms' charges, and gives any maximum of the density on a bond between two like atoms of a non-metal or metalloid to those atoms.", "Electrons between the atoms, as in an electride, count as an atom's unless the density has a maximum there."], "caution": "The crystal's structure or ground state is in some doubt; see the notes after the results.", "values": {"mean_charges_e": {"Y": 1.74, "Pd": -1.27, "Ga": -0.47}, "mean_basin_volumes_Å3": {"Y": 15.5, "Pd": 24.5, "Ga": 20.5}}, "structure": {"cell": {"a": 4.408, "c": 3.599}, "sites": [["Y", "1a", 0, 0, 0], ["Pd", "1d", "1/3", "2/3", 0.5], ["Ga", "1f", "2/3", "1/3", 0.5]], "relaxed_in": "r²SCAN", "starting_structure": "a calculated one from the Alexandria database"}, "ground_state": {"method": "r²SCAN", "program": "our DFT code", "energy_above_hull_meV_per_atom": 41, "magnetic_order": "none"}, "notes_on_the_results": {"notes": ["The remaining notes are on the crystal's structure and ground state.", "The crystal lies 41 meV per atom above another structure of this formula, one from the Materials Project in space group Pnma."]}, "run_times": {"this_property": ["Our DFT code, r²SCAN single point with Bader charges (3 atoms, 4,275 k-points): 19 s on 4 vCPUs (AMD EPYC)."]}}